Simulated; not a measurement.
{"formula": "VMnRu2", "space_group": "P4/mmm", "property": "plasma frequency and Fermi velocity", "method": {"name": "r²SCAN", "program": "The DFT code and BoltzTraP2 26.3.1", "known_error": "In our tests on 28 metals, its plasma frequencies missed the measured ones by 13% in the median and were mostly too high, most of all in the magnets Fe and FeSn, at 1.7 and 2.6 times the measured."}, "notes": ["BoltzTraP2 interpolated the bands from 336 irreducible k-points. The sums over the Fermi surface are at 300 K, without spin–orbit coupling. The plasma frequency is Drude's, unscreened. All electrons are taken to have one mean free path λ, which isn't calculated. Correlations that make electrons heavier are left out.", "These are the figures of the magnetic order that is given, and can change much with that order.", "The remaining notes are on the crystal's structure and ground state.", "r²SCAN can give a metal moments that are too large, or that the real one lacks, and can choose the wrong order."], "structure": {"cell": {"a": 4.195, "c": 3.041}, "sites": [["V", "1a", 0, 0, 0], ["Mn", "1c", 0.5, 0.5, 0], ["Ru", "2e", 0, 0.5, 0.5]], "relaxed_in": "r²SCAN", "starting_structure": "a calculated one from the Open Quantum Materials Database"}, "values": {"plasma_frequency_eV": 4.38, "rms_fermi_velocity_1e5_m_per_s": 4.51, "resistivity_times_mean_free_path_1e-16_ohm_m2": 12.8, "lowest_plasma_frequency_eV": 4.29, "highest_plasma_frequency_eV": 4.58, "resistivity_times_mean_free_path_along_best_axis_1e-16_ohm_m2": 11.9, "resistivity_times_mean_free_path_along_worst_axis_1e-16_ohm_m2": 13.3, "spin_polarisation_of_current_percent": 7}, "ground_state": {"method": "r²SCAN", "program": "dft", "energy_above_hull_meV_per_atom": 8, "magnetic_order": "ferromagnetic"}, "notes_on_the_results": {"notes": ["The plasma frequency is 4.29 eV in the ab plane and 4.58 along c, with a root mean square of 4.38.", "The resistivity times λ is 13.3 × 10⁻¹⁶ Ω m² in the ab plane and 11.9 along c, with a harmonic mean of 12.8.", "The mean plasma frequency is 3.21 eV for the majority spin and 2.99 eV for the minority spin, which add in squares. In these sums the two spins have 0.35 and 0.13 states per eV and atom, with root-mean-square velocities of 3.86 and 5.90 × 10⁵ m/s. With one relaxation time, the current's spin polarisation is 7%, in favour of the majority spin.", "The remaining notes are on the crystal's structure and ground state.", "The crystal lies 8 meV per atom above another structure of this formula, one from the Materials Project in space group Fm-3m."]}, "run_times": {"this_property": ["r²SCAN single point with band energies (4 atoms, 3,840 k-points, bands at 140 k-points, spin-polarised): 94 s on 4 vCPUs (AMD EPYC).", "r²SCAN single point with band energies, 2 runs (4 atoms, 3,840 k-points, spin-polarised): 28 s (bands at 320 k-points) and 38 s (bands at 336 k-points) on 16 vCPUs (AMD EPYC).", "BoltzTraP2, band interpolation and Boltzmann transport, 2 runs (4 atoms, 17 bands): 14 s (336 irreducible k-points) and 18 s (140 irreducible k-points) on 4 vCPUs (AMD EPYC).", "Together these used 26 vCPU-minutes."]}}